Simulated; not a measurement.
{"material": "amorphous Hf₆₈Zr₃₂ oxynitride with 41% N", "family": "amorphous high-κ oxides", "design": {"base": "Hf", "second": "Zr", "second_percent": 32, "third": null, "third_percent": 0, "fourth": null, "fourth_percent": 0, "nitrogen": 41}, "nominal_atomic_percent": {"Hf": 25.57, "N": 25.59, "O": 36.82, "Zr": 12.03}, "method": "One cell of this glass, which learned potentials quenched from the melt and DFT then relaxed. One cell's values scatter about the glass's. Springs kept the hot anions from pairing. So fast a quench leaves more disorder than a real glass has, and the composition may really crystallise or unmix. VASP then calculated the cells in r²SCAN+rVV10 at one k-point, without spin. A cell counts as relaxed if no force is over 0.15 eV/Å. A learned potential proposes how the ions follow a strain or a field, and directions in which it slides are pinned. That can leave one cell's modulus a fifth too high. The moduli are Voigt's averages, an upper bound. Neighbours are counted within 1.32 times the cation's usual distance to its three nearest anions, and their means are over the cations. The mean bond length averages each kind of bond's median. The formation energy is from the elements' crystals and molecules, whose runs had their own cutoff and k-meshes, with no correction. The electrons' responses are plain r²SCAN's. The spectrum is of independent electrons on a finer mesh, with the empty bands raised by HSE06's shift. Tauc's line is fitted where α is 30,000 to 200,000 per cm, and no gap is given where it ends well below the cells' lowest transitions. The index is at 633 nm, from ε∞ in a finite field, with that spectrum's dispersion.", "check_against_measurements": {"summary": "Against measurements on dense films and bulk glasses of oxides and oxynitrides, this method's mean error, and its root-mean-square error in a change, were: density 1% low and 5% (45 cases); Young's modulus 18% low and 21% (29 cases); index 1% high and 3% (34 cases); dielectric constant κ 3% low and 37% (76 cases); Tauc gap 13% low and 23% (31 cases, and 1 with no value). Over amorphous materials of all sorts, they were 1% high and 2% for 50 bond lengths, and 1% high and 13% for 53 coordination numbers. No formation energy or thermal conductivity was compared.", "properties": {"density": {"bar": "met", "least_change_taken_as_resolved": "12%"}, "Young's modulus": {"bar": "missed, with an error in a change of 21% (23% among films), against a bar of 11% and 64% for predicting no change", "least_change_taken_as_resolved": "26%"}, "refractive index": {"bar": "missed, with an error in a change of 4.1% among films, against a bar of 3.5% and 19% for predicting no change", "least_change_taken_as_resolved": "7%"}, "dielectric constant κ": {"bar": "missed, with an error in a change of 37% (45% among films), against a bar of 15% and 90% for predicting no change", "least_change_taken_as_resolved": "57%"}, "Tauc gap": {"bar": "missed, with an error in a change of 23%, against a bar of 9% and 39% for predicting no change", "least_change_taken_as_resolved": "26%"}, "mean bond length": {"bar": "missed, with an error in a change of 2.7% among films, against a bar of 2% and 22% for predicting no change", "least_change_taken_as_resolved": "4%"}, "mean coordination number": {"bar": "missed, with an error in a change of 13% (15% among films), against a bar of 10% and 69% for predicting no change", "least_change_taken_as_resolved": "17%"}}}, "known_limit": "In the comparison with measurements, five of nine films with much La or Zr had a calculated κ of 1.6 to 1.8 times the measured one, though two of LaLuO₃ had a third too little. So a rise in κ that comes from adding either may not be real.", "atoms_in_the_cell": {"Hf": 26, "N": 26, "O": 37, "Zr": 12}, "density_g_per_cm3": 8.069, "youngs_modulus_gpa": 128.424, "mean_coordination": 5.684, "mean_bond_length_angstrom": 2.107, "formation_energy_ev_per_atom": -2.801, "bulk_modulus_gpa": 124.797, "shear_modulus_gpa": 48.334, "failures": [], "structure_from_the_learned_potential": {"cubic_cell_side_angstrom": 11.122, "positions_angstrom": {"Hf": [[2.798, 2.372, 3.951], [2.363, 5.083, 1.696], [3.621, 10.818, 2.235], [0.305, 10.609, 2.941], [3.766, 8.479, 0.029], [2.387, 4.74, 6.581], [6.012, 0.334, 0.242], [6.131, 0.896, 3.901], [9.331, 8.864, 4.574], [9.863, 8.683, 8.308], [10.242, 5.85, 6.525], [4.58, 3.087, 8.484], [10.731, 3.888, 3.931], [6.895, 6.278, 0.352], [4.784, 2.993, 0.616], [6.764, 9.344, 6.244], [0.58, 2.126, 1.359], [10.915, 6.999, 2.522], [7.401, 3.691, 5.912], [0.871, 10.893, 10.413], [6.142, 8.001, 2.813], [2.425, 8.764, 7.336], [10.155, 4.826, 0.479], [6.46, 8.629, 9.315], [0.896, 7.068, 9.864], [9.463, 1.267, 4.778]], "N": [[10.505, 1.808, 3.092], [7.301, 8.664, 4.367], [6.944, 2.268, 1.05], [4.668, 6.808, 4.128], [10.149, 8.923, 2.596], [4.092, 0.829, 3.938], [10.727, 6.872, 8.218], [3.495, 3.762, 10.297], [8.027, 10.822, 0.42], [8.415, 8.291, 9.689], [3.733, 9.138, 5.693], [0.501, 4.694, 5.711], [6.368, 5.868, 2.231], [2.506, 10.717, 7.618], [5.78, 1.835, 9.783], [4.211, 1.135, 0.946], [3.959, 3.982, 2.28], [10.849, 0.126, 0.923], [5.887, 7.927, 7.45], [10.542, 10.629, 4.852], [4.285, 5.163, 7.746], [10.095, 5.134, 2.482], [6.077, 0.079, 5.756], [7.462, 8.078, 1.232], [10.957, 6.77, 0.474], [5.322, 7.186, 10.416]], "O": [[2.677, 6.79, 6.125], [2.066, 1.232, 5.443], [1.888, 0.987, 2.486], [0.062, 9.078, 9.851], [8.097, 0.581, 3.438], [5.755, 10.616, 2.334], [8.943, 3.402, 4.6], [10.981, 0.632, 8.555], [2.405, 9.989, 0.294], [1.022, 4.089, 0.475], [2.472, 3.06, 7.798], [10.699, 3.717, 9.236], [4.172, 8.604, 2.043], [8.783, 9.106, 6.618], [2.742, 6.557, 0.275], [2.013, 9.579, 3.248], [8.376, 5.043, 10.767], [2.73, 7.998, 9.259], [0.496, 9.177, 6.954], [4.627, 1.456, 7.366], [6.916, 10.318, 8.228], [9.766, 2.752, 0.545], [10.789, 1.941, 6.238], [5.885, 4.532, 10.493], [10.086, 7.027, 4.833], [8.347, 1.838, 9.051], [1.831, 5.454, 9.003], [3.431, 3.959, 5.093], [5.153, 9.825, 10.439], [6.402, 5.355, 5.509], [8.981, 4.397, 7.091], [1.389, 3.551, 2.898], [8.199, 1.72, 6.466], [6.437, 3.32, 7.639], [1.492, 1.669, 10.649], [1.715, 6.531, 3.009], [6.22, 2.923, 4.335]], "Zr": [[0.729, 0.155, 6.719], [3.962, 5.74, 9.696], [5.373, 4.874, 3.604], [6.667, 1.103, 7.785], [9.844, 2.482, 7.937], [4.949, 6.572, 6.319], [7.462, 3.115, 10.381], [3.006, 7.926, 4.183], [3.838, 0.126, 6.025], [1.577, 3.404, 9.561], [9.023, 9.075, 0.504], [8.76, 1.204, 1.551]]}}, "structure_relaxed_by_dft": {"cubic_cell_side_angstrom": 11.126, "positions_angstrom": {"Hf": [[2.79, 2.381, 3.958], [2.331, 5.105, 1.713], [3.614, 10.825, 2.234], [0.324, 10.643, 2.97], [3.78, 8.471, 0.034], [2.349, 4.777, 6.624], [6.002, 0.334, 0.223], [6.134, 0.901, 3.872], [9.299, 8.876, 4.531], [9.882, 8.682, 8.288], [10.193, 5.88, 6.487], [4.548, 3.034, 8.466], [10.726, 3.9, 3.919], [6.934, 6.301, 0.353], [4.774, 3.005, 0.648], [6.755, 9.352, 6.258], [0.585, 2.127, 1.351], [10.909, 7.004, 2.521], [7.388, 3.687, 5.876], [0.88, 10.89, 10.41], [6.132, 8.022, 2.806], [2.418, 8.762, 7.347], [10.19, 4.822, 0.412], [6.491, 8.637, 9.323], [0.925, 7.065, 9.836], [9.465, 1.266, 4.799]], "N": [[10.516, 1.787, 3.099], [7.256, 8.667, 4.385], [6.935, 2.242, 1.106], [4.669, 6.821, 4.135], [10.183, 8.947, 2.589], [4.1, 0.839, 3.942], [10.743, 6.865, 8.187], [3.519, 3.753, 10.285], [8.013, 10.828, 0.414], [8.451, 8.293, 9.718], [3.777, 9.131, 5.743], [0.465, 4.707, 5.73], [6.302, 5.892, 2.203], [2.493, 10.718, 7.635], [5.802, 1.866, 9.797], [4.202, 1.133, 0.93], [3.907, 3.974, 2.3], [10.849, 0.113, 0.919], [5.951, 7.895, 7.478], [10.525, 10.624, 4.863], [4.285, 5.167, 7.738], [10.118, 5.117, 2.437], [6.09, 0.116, 5.756], [7.527, 8.054, 1.295], [11.028, 6.749, 0.462], [5.36, 7.201, 10.438]], "O": [[2.662, 6.81, 6.133], [2.052, 1.218, 5.435], [1.9, 0.996, 2.477], [0.101, 9.067, 9.809], [8.11, 0.551, 3.451], [5.741, 10.601, 2.324], [8.943, 3.402, 4.579], [10.971, 0.652, 8.565], [2.409, 9.981, 0.304], [1.052, 4.068, 0.476], [2.456, 3.043, 7.794], [10.693, 3.751, 9.302], [4.152, 8.614, 2.058], [8.786, 9.066, 6.595], [2.789, 6.535, 0.27], [2.032, 9.612, 3.308], [8.389, 5.052, 10.757], [2.775, 7.988, 9.262], [0.49, 9.184, 6.935], [4.603, 1.319, 7.484], [6.956, 10.321, 8.226], [9.763, 2.759, 0.571], [10.793, 1.957, 6.244], [5.898, 4.542, 10.551], [10.073, 7.028, 4.755], [8.337, 1.914, 9.046], [1.846, 5.442, 8.975], [3.378, 3.964, 5.127], [5.158, 9.822, 10.446], [6.415, 5.374, 5.503], [8.958, 4.407, 7.088], [1.373, 3.544, 2.906], [8.219, 1.744, 6.468], [6.338, 3.264, 7.521], [1.485, 1.662, 10.648], [1.705, 6.558, 3.029], [6.221, 2.937, 4.298]], "Zr": [[0.722, 0.168, 6.734], [4.029, 5.73, 9.702], [5.35, 4.892, 3.604], [6.681, 1.112, 7.781], [9.841, 2.545, 7.932], [4.967, 6.579, 6.339], [7.471, 3.126, 10.454], [3.003, 7.933, 4.197], [3.845, 0.112, 6.017], [1.583, 3.403, 9.568], [9.045, 9.106, 0.515], [8.767, 1.192, 1.569]]}}, "run_times": ["melt and quench on the learned potential PET-MAD-S 1.6 (with VASP's single points, to correct its pressure), 6 runs (96 to 101 atoms): 6,349 to 12,218 s each on 4 vCPUs (AMD EPYC).", "r²SCAN+rVV10 relaxation in VASP, 6 runs (96 to 101 atoms): 492 to 2,614 s each on 16 vCPUs (AMD EPYC).", "r²SCAN response to a field in VASP, 4 runs (96 to 101 atoms): 979 to 2,492 s each on 16 vCPUs (AMD EPYC, Intel Xeon).", "r²SCAN+rVV10 force constants in VASP, 4 runs (96 to 101 atoms): 543 to 999 s each on 16 vCPUs (AMD EPYC, Intel Xeon).", "r²SCAN+rVV10 elastic constants in VASP, 6 runs (96 to 101 atoms): 887 to 1,796 s each on 16 vCPUs (AMD EPYC, Intel Xeon).", "HSE06 levels in VASP, 4 runs (96 to 101 atoms): 209 to 447 s each on 16 vCPUs (AMD EPYC, Intel Xeon).", "r²SCAN optical spectrum in VASP, 4 runs (96 to 101 atoms): 619 to 1,171 s each on 16 vCPUs (AMD EPYC, Intel Xeon)."]}